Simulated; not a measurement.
{"material": "amorphous SiO₂/largely crystalline HfO₂ with an oxide layer of 75% B and 25% P", "family": "dipole layers between amorphous silica and largely crystalline hafnia", "design": {"dopant": "P", "codopant": "B", "share": 75}, "added_cations_1e14_per_cm2": {"B": 5.44, "P": 1.81}, "method": "Learned potentials made this structure. NEP89 quenched the two films, and PET-MAD relaxed them, and then, with every mass set to 25 u, melted the middle of the stack at 5000 K, held it at 3200 K for 4.5 ps, cooled it to 1400 K in 9 ps and then to 100 K, and relaxed it. r²SCAN at 500 eV (PAW, Γ point, dipole correction) then relaxed it for up to 12 steps, towards 0.12 eV/Å. Atoms tagged 0 stayed where the potentials put them, and those tagged 2 moved as one body. The undoped stacks' and crystalline oxides' values were calculated beforehand in the DFT code, with the same PAW files. A threshold shift is the vacuum step of a blank, which is the same stack with a layer of HfO₂, less this stack's. In trials with P alone, no chain of bonds joined the silica to the hafnia in 3 of 16 cells. The shift of such a cell is that of two separate faces with the oxide between them, and not of a bonded gate stack.", "check_against_measurements": "This method missed its check: for six elements, differences between mean shifts were 0.32 V off, where 0.25 was allowed and predicting no change gives 0.44. That supports a large change's direction, and not its size. The other quantities are unchecked. No measured shift was compared for B. No measured shift was compared for P.", "limits": "There is no silicon channel, gate metal or fixed charge, and the layer was put at the interface by hand. The potentials have no explicit long-range electrostatics. PET-MAD's energies favour large dipoles more than r²SCAN's do, so it probably exaggerates differences between layers. The slab's free faces can set its gap. The melt's height is fixed by an assumed volume for each oxide, which the added thickness mostly repeats.", "note": "This is one small glass. Its step scatters from glass to glass by 0.6 to 1.2 V, depending on the layer, so only the mean of many is a prediction. A state's shares are as the DFT code divides it among the atoms, and another division would give other shares.", "zero_of_the_shifts": "The blank only adds HfO₂ to HfO₂, which should shift nothing, yet its vacuum step lies 0.26 ± 0.05 V from that of the stack with no layer, for an unknown cause. So the zero of these shifts is unsure by about that much, and those from the blank were mostly more negative than the measured ones.", "threshold_shift_of_all_cells_V": {"mean": -0.31, "standard_error": 0.099, "cells": 124, "mean_from_the_stack_with_no_layer": -0.061}, "r2SCAN": {"vacuum_step_hafnia_less_silica_eV": -0.46, "slab_gap_eV": 4.22, "highest_filled_state_shares": {"O": 0.95, "Si": 0.0, "Hf": 0.05, "B": 0.0, "P": 0.0}, "lowest_empty_state_shares": {"O": 0.43, "Si": 0.0, "Hf": 0.57, "B": 0.0, "P": 0.0}, "threshold_shift_V": -0.307, "largest_force_left_eV_per_angstrom": 0.303, "dopants": {"B": {"effective_coordination_number": 2.95, "oxygen_bond_angstrom": 1.364, "share_of_its_oxygens_on_Si": 0.36, "share_of_its_oxygens_on_Hf": 0.5}, "P": {"effective_coordination_number": 3.95, "oxygen_bond_angstrom": 1.531, "share_of_its_oxygens_on_Si": 0.38, "share_of_its_oxygens_on_Hf": 0.62}}, "Si_O_Si_bridges": 44, "oxygens_on_one_Si": 8, "O_O_bonds": 0}, "structure_from_the_learned_potentials": {"cell_angstrom": [10.5, 10.5, 29.0], "elements": "O Si Si O O Si Si O O Si O O O O O O Si Si O O O O O Si O O O O O Si O O Si Si Si O O O O O Si O Si O O Si O Si O O O O O O Si Si Si O Si O Si O O O O O Si Si Si O O O O O Hf O O O O O Hf O Hf O Hf O O O O Hf O O O O O Hf O Hf Hf O Hf O O Hf Hf O O O O Hf O O Hf O O Hf Hf O Hf Hf O Hf Hf O O O Hf O O O O Hf O Hf O O Hf Hf O O O O O O O B P P O O O O O O O B O O B B O B B O O O", "tags": "1000100101101101111100110000111110100111001011001001100111001011001001112222122121212212112222211222212112121122122112121111112121122112221111111111111111111111111111", "positions_angstrom": [[0.75, 3.681, 10.614], [0.858, 0.258, 6.547], [0.683, 7.931, 6.199], [0.767, 7.976, 7.83], [6.902, 2.782, 12.789], [5.648, 7.048, 6.454], [1.409, 3.101, 6.612], [4.346, 5.277, 15.082], [6.904, 7.275, 5.402], [1.712, 1.149, 11.703], [9.462, 9.503, 12.104], [8.52, 2.298, 8.075], [2.88, 6.614, 13.514], [6.456, 0.322, 11.932], [2.857, 6.079, 7.919], [2.524, 10.323, 12.146], [1.77, 6.392, 12.335], [6.272, 1.349, 13.205], [0.864, 7.707, 12.571], [2.178, 8.921, 9.932], [10.346, 3.455, 6.354], [1.143, 9.414, 5.665], [1.48, 2.352, 12.777], [9.767, 7.96, 12.463], [4.306, 6.373, 5.798], [8.108, 4.556, 6.853], [7.948, 8.412, 7.486], [8.141, 2.042, 5.602], [9.004, 7.612, 13.829], [7.509, 2.523, 9.317], [7.757, 4.913, 11.588], [2.211, 6.29, 10.766], [5.172, 7.011, 11.363], [8.178, 8.204, 5.866], [5.931, 0.198, 10.388], [1.36, 10.481, 8.07], [1.685, 6.778, 5.671], [2.494, 1.782, 10.433], [6.575, 9.471, 9.52], [4.846, 7.666, 14.696], [8.206, 0.493, 6.155], [6.148, 6.028, 7.602], [8.142, 3.404, 11.978], [6.993, 0.261, 7.25], [1.046, 5.031, 12.822], [3.297, 9.465, 10.979], [1.627, 2.932, 8.199], [8.802, 3.104, 6.678], [10.075, 9.389, 9.822], [5.395, 8.51, 7.183], [6.852, 3.969, 9.104], [8.4, 2.506, 10.655], [4.639, 6.342, 9.984], [9.749, 0.4, 6.669], [2.838, 5.842, 6.325], [2.014, 3.138, 9.725], [7.999, 6.28, 10.777], [6.742, 7.249, 11.127], [6.639, 9.308, 7.918], [1.596, 1.596, 5.979], [0.566, 3.608, 12.24], [2.412, 4.269, 6.039], [4.35, 10.45, 10.272], [6.271, 1.533, 9.559], [9.667, 7.594, 5.676], [8.064, 9.692, 5.16], [3.193, 5.78, 9.524], [0.899, 9.18, 8.92], [7.376, 5.182, 8.17], [8.252, 6.073, 9.189], [9.561, 3.364, 12.745], [3.237, 4.184, 9.718], [4.604, 6.518, 22.028], [4.274, 8.267, 23.839], [3.125, 10.017, 23.413], [7.083, 4.768, 23.793], [6.657, 8.324, 17.962], [9.527, 8.27, 23.836], [7.126, 10.021, 21.834], [0.583, 1.344, 20.237], [0.462, 1.268, 22.307], [2.125, 4.049, 16.327], [5.718, 4.767, 22.315], [2.731, 4.825, 18.903], [3.128, 3.017, 23.411], [1.831, 4.773, 23.789], [4.631, 9.946, 18.265], [7.131, 6.512, 21.832], [2.188, 9.944, 19.107], [6.787, 10.066, 19.027], [4.602, 3.018, 22.02], [4.6, 10.02, 22.029], [9.853, 6.521, 22.023], [1.829, 1.268, 23.779], [9.526, 4.773, 23.84], [2.649, 0.145, 17.218], [0.503, 8.167, 20.202], [8.382, 6.518, 23.416], [5.716, 1.27, 22.318], [9.524, 1.263, 23.835], [8.38, 3.019, 23.421], [7.968, 3.144, 18.968], [1.876, 3.022, 21.827], [1.667, 2.966, 19.464], [6.094, 3.054, 19.402], [7.132, 3.018, 21.835], [3.523, 2.686, 15.066], [9.852, 3.022, 22.031], [1.511, 1.743, 15.858], [0.141, 10.04, 19.47], [9.846, 10.018, 22.018], [7.085, 8.267, 23.785], [10.158, 1.681, 16.622], [1.876, 10.015, 21.826], [1.88, 6.517, 21.827], [3.786, 9.463, 20.014], [4.985, 8.476, 16.618], [4.271, 1.272, 23.839], [6.215, 6.726, 19.234], [3.128, 6.517, 23.414], [9.189, 3.233, 15.708], [3.88, 4.767, 17.134], [1.734, 6.542, 19.663], [7.026, 1.09, 14.631], [0.4, 4.802, 20.149], [8.697, 10.154, 19.194], [0.467, 4.772, 22.312], [2.853, 1.908, 18.413], [1.833, 8.27, 23.783], [5.097, 6.081, 12.74], [3.38, 7.596, 19.759], [8.38, 10.017, 23.415], [7.082, 1.272, 23.794], [9.292, 4.547, 18.899], [5.783, 8.502, 20.242], [4.273, 4.763, 23.834], [0.466, 8.271, 22.308], [5.714, 8.269, 22.315], [0.083, 2.957, 18.175], [4.905, 6.524, 17.577], [5.762, 1.15, 20.096], [0.686, 6.688, 17.936], [5.214, 3.504, 17.708], [4.719, 1.386, 13.571], [9.348, 6.962, 11.282], [10.073, 10.064, 11.022], [4.314, 6.396, 14.077], [7.342, 0.178, 15.867], [5.682, 4.867, 20.131], [4.216, 8.293, 11.638], [6.863, 0.726, 17.234], [8.022, 6.031, 18.988], [0.237, 0.731, 11.167], [8.921, 5.44, 14.742], [3.042, 8.771, 16.658], [9.245, 4.546, 15.726], [6.663, 9.356, 15.587], [0.508, 0.085, 17.532], [9.365, 6.742, 14.797], [2.35, 2.866, 15.737], [8.878, 0.246, 15.908], [10.433, 6.423, 16.893], [4.114, 1.464, 14.815], [10.22, 7.175, 15.784], [4.083, 0.484, 15.723], [9.702, 5.188, 16.927]]}, "structure_after_r2SCAN": {"cell_angstrom": [10.5, 10.5, 29.0], "elements": "O Si Si O O Si Si O O Si O O O O O O Si Si O O O O O Si O O O O O Si O O Si Si Si O O O O O Si O Si O O Si O Si O O O O O O Si Si Si O Si O Si O O O O O Si Si Si O O O O O Hf O O O O O Hf O Hf O Hf O O O O Hf O O O O O Hf O Hf Hf O Hf O O Hf Hf O O O O Hf O O Hf O O Hf Hf O Hf Hf O Hf Hf O O O Hf O O O O Hf O Hf O O Hf Hf O O O O O O O B P P O O O O O O O B O O B B O B B O O O", "tags": "1000100101101101111100110000111110100111001011001001100111001011001001112222122121212212112222211222212112121122122112121111112121122112221111111111111111111111111111", "positions_angstrom": [[0.797, 3.674, 10.6], [0.858, 0.258, 6.547], [0.683, 7.931, 6.199], [0.767, 7.976, 7.83], [7.016, 2.739, 12.824], [5.648, 7.048, 6.454], [1.409, 3.101, 6.612], [4.304, 4.98, 14.79], [6.904, 7.275, 5.402], [1.773, 1.12, 11.7], [9.472, 9.443, 12.142], [8.52, 2.298, 8.075], [2.954, 6.623, 13.442], [6.446, 0.306, 11.914], [2.857, 6.079, 7.919], [2.602, 10.299, 12.129], [1.808, 6.384, 12.31], [6.282, 1.343, 13.176], [0.893, 7.685, 12.552], [2.187, 8.908, 9.92], [10.346, 3.455, 6.354], [1.143, 9.414, 5.665], [1.6, 2.362, 12.738], [9.791, 7.891, 12.451], [4.306, 6.373, 5.798], [8.108, 4.556, 6.853], [7.948, 8.412, 7.486], [8.141, 2.042, 5.602], [9.004, 7.361, 13.741], [7.518, 2.526, 9.322], [7.864, 4.887, 11.586], [2.246, 6.273, 10.74], [5.197, 6.956, 11.247], [8.178, 8.204, 5.866], [5.94, 0.19, 10.372], [1.36, 10.481, 8.07], [1.685, 6.778, 5.671], [2.504, 1.737, 10.39], [6.6, 9.463, 9.518], [5.134, 7.298, 14.476], [8.206, 0.493, 6.155], [6.148, 6.028, 7.602], [8.224, 3.372, 11.984], [6.993, 0.261, 7.25], [1.082, 5.028, 12.805], [3.335, 9.432, 10.948], [1.627, 2.932, 8.199], [8.802, 3.104, 6.678], [10.094, 9.411, 9.842], [5.395, 8.51, 7.183], [6.852, 3.969, 9.104], [8.43, 2.492, 10.641], [4.661, 6.364, 9.845], [9.749, 0.4, 6.669], [2.838, 5.842, 6.325], [2.051, 3.117, 9.713], [8.056, 6.25, 10.756], [6.774, 7.192, 11.09], [6.639, 9.308, 7.918], [1.596, 1.596, 5.979], [0.647, 3.592, 12.225], [2.412, 4.269, 6.039], [4.367, 10.424, 10.216], [6.285, 1.53, 9.556], [9.667, 7.594, 5.676], [8.064, 9.692, 5.16], [3.21, 5.757, 9.497], [0.899, 9.18, 8.92], [7.376, 5.182, 8.17], [8.29, 6.047, 9.165], [9.653, 3.3, 12.719], [3.279, 4.16, 9.706], [4.712, 6.034, 21.735], [4.382, 7.784, 23.546], [3.234, 9.534, 23.12], [7.191, 4.284, 23.5], [6.819, 7.839, 17.748], [9.635, 7.787, 23.543], [7.234, 9.538, 21.54], [0.715, 0.856, 19.942], [0.57, 0.785, 22.013], [1.965, 3.877, 16.15], [5.827, 4.284, 22.021], [2.881, 4.347, 18.665], [3.237, 2.534, 23.117], [1.939, 4.29, 23.496], [4.802, 9.479, 17.98], [7.24, 6.028, 21.538], [2.32, 9.48, 18.766], [6.936, 9.573, 18.86], [4.71, 2.534, 21.727], [4.708, 9.537, 21.735], [9.961, 6.038, 21.73], [1.937, 0.785, 23.486], [9.634, 4.29, 23.546], [2.736, -0.277, 16.892], [0.634, 7.7, 19.908], [8.49, 6.035, 23.123], [5.825, 0.787, 22.025], [9.632, 0.78, 23.541], [8.488, 2.536, 23.128], [8.067, 2.691, 18.704], [1.984, 2.538, 21.534], [1.78, 2.518, 19.212], [6.179, 2.551, 19.054], [7.24, 2.535, 21.542], [3.558, 2.586, 15.208], [9.96, 2.539, 21.738], [1.434, 1.56, 15.498], [0.292, 9.567, 19.147], [9.954, 9.535, 21.725], [7.193, 7.784, 23.492], [10.184, 1.331, 16.394], [1.984, 9.532, 21.533], [1.989, 6.034, 21.533], [3.914, 9.033, 19.715], [5.149, 7.991, 16.44], [4.379, 0.789, 23.546], [6.315, 6.222, 18.995], [3.236, 6.034, 23.121], [9.145, 2.936, 15.586], [3.94, 4.297, 16.827], [1.889, 6.08, 19.388], [6.91, 0.935, 14.616], [0.52, 4.349, 19.862], [8.852, 9.673, 18.863], [0.575, 4.289, 22.019], [2.944, 1.492, 18.101], [1.941, 7.787, 23.49], [5.018, 5.846, 12.462], [3.512, 7.165, 19.482], [8.488, 9.534, 23.122], [7.19, 0.789, 23.501], [9.393, 4.086, 18.655], [5.889, 8.022, 19.972], [4.381, 4.28, 23.54], [0.574, 7.788, 22.015], [5.822, 7.786, 22.021], [0.169, 2.519, 17.953], [5.015, 6.024, 17.325], [5.845, 0.662, 19.829], [0.975, 6.314, 17.623], [5.334, 3.078, 17.38], [4.722, 1.561, 13.473], [9.406, 6.967, 11.198], [10.1, 10.028, 11.078], [4.376, 6.155, 13.869], [7.33, -0.064, 15.744], [5.796, 4.347, 19.843], [4.272, 8.252, 11.572], [6.96, 0.424, 17.156], [8.118, 5.556, 18.739], [0.274, 0.685, 11.272], [8.87, 5.177, 14.654], [3.225, 8.389, 16.317], [9.258, 4.252, 15.591], [6.646, 9.127, 15.444], [0.623, -0.29, 17.193], [9.386, 6.455, 14.675], [2.231, 2.693, 15.593], [8.861, -0.052, 15.639], [10.626, 6.047, 16.656], [4.121, 1.411, 14.712], [10.339, 6.83, 15.576], [4.053, 0.29, 15.407], [9.852, 4.848, 16.745]]}, "run_times": ["melt and quench of 2 cells with the learned potential PET-MAD, 64 runs (166 atoms): 1,981 to 5,864 s each on 4 vCPUs (AMD EPYC, Intel Xeon).", "r²SCAN relaxation, 127 runs (166 atoms): 99 to 917 s each on 16 vCPUs (AMD EPYC, Intel Xeon).", "HSE06 single point, 4 runs (166 atoms): 399 to 1,049 s each on 16 vCPUs (AMD EPYC, Intel Xeon)."]}